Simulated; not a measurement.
{"formula": "As2S5", "space_group": "C2/c", "property": "phonon spectrum", "method": {"name": "harmonic phonons by finite displacements in r²SCAN+rVV10", "program": "The DFT code for the forces and phonopy 4.13 for the interpolation, with our own scripts for the force constants and sums", "known_error": "In our tests of r²SCAN on insulators without moments, the highest optical frequency at Γ, without any longitudinal shift, was typically 1.3% from the measured one (91 crystals) and the entropy at 298 K 1.2% (62), with nine in ten within about 6 and 4%, but one soft polar mode was 30% too low."}, "notes": ["The force constants are from frozen waves at 6 distinct wavevectors, on a superlattice that is at least 12 Å across.", "The LO–TO splitting is from Born charges and ε∞ found by perturbation theory with r²SCAN.", "The sums over the modes are given whether or not the crystal survives to each temperature, and leave out anharmonicity and thermal expansion.", "An instability between the calculated wavevectors could be missed, as could a weak one to a uniform strain.", "The Debye temperature is that of a Debye spectrum with the same mean frequency, and can lie far from the usual one, which rests on the sound waves.", "The dispersion's lines are in the reciprocal axes of the conventional cell, and run from Γ up to the wave that doubles the primitive cell. A point with * is interpolated, which is least sure for the lowest branches, and can make a real mode imaginary. At ζ = 0 the longitudinal modes have their shift for that direction.", "Wavevectors q are in the reciprocal axes of the conventional cell.", "The remaining notes are on the crystal's structure and ground state.", "The gap in r²SCAN+rVV10 is typically 20 to 30% too narrow, by our tests."], "caution": "Some of these results are doubtful; see the notes after them.", "structure": {"cell": {"a": 14.224, "b": 8.616, "c": 6.201, "beta": 112.05}, "sites": [["As", "8f", 0.1263, 0.0888, 0.2716], ["S", "4e", 0, 0.9137, 0.25], ["S", "8f", 0.0399, 0.4197, 0.4195], ["S", "8f", 0.223, 0.077, 0.665]], "relaxed_in": "r²SCAN+rVV10", "starting_structure": "a calculated one from the Open Quantum Materials Database"}, "values": {"has_imaginary_modes": false, "highest_frequency_cm-1": 542, "optical_frequencies_at_gamma_cm-1": [34, 47, 59, 61, 62, 80, 82, 89, 90, 94, 105, 109, 111, 130, 132, 136, 155, 173, 174, 176, 184, 202, 233, 281, 288, 289, 306, 329, 333, 341, 342, 355, 378, 378, 378, 380, 385, 536, 542], "frequencies_at_zone_boundary_cm-1": {"q = (1, 0, 0)": [18, 33, 33, 43, 48, 58, 62, 66, 74, 74, 77, 87, 93, 109, 112, 116, 131, 135, 137, 155, 172, 175, 181, 184, 202, 233, 283, 287, 290, 325, 329, 334, 336, 341, 356, 376, 378, 379, 382, 387, 536, 542], "q = (1/2, 1/2, 0)": [21, 26, 33, 42, 42, 58, 62, 66, 69, 80, 82, 87, 93, 105, 108, 118, 132, 134, 139, 153, 172, 177, 177, 184, 202, 233, 282, 287, 290, 315, 329, 334, 339, 342, 356, 377, 378, 379, 379, 391, 537, 542], "q = (1/2, 1/2, 1/2)": [25, 39, 51, 56, 65, 65, 70, 77, 84, 87, 93, 96, 120, 124, 132, 135, 139, 141, 145, 148, 150, 153, 155, 158, 208, 208, 278, 280, 322, 324, 325, 328, 348, 352, 353, 353, 378, 380, 382, 385, 539, 539], "q = (1, 0, 1/2)": [26, 26, 58, 58, 60, 60, 79, 79, 86, 86, 95, 95, 123, 123, 132, 132, 138, 138, 149, 149, 153, 153, 154, 154, 208, 208, 281, 281, 320, 320, 330, 330, 349, 349, 353, 353, 380, 380, 383, 383, 539, 539], "q = (0, 0, 1/2)": [37, 37, 53, 53, 62, 62, 73, 73, 86, 86, 98, 98, 117, 117, 133, 133, 142, 142, 148, 148, 150, 150, 158, 158, 208, 208, 278, 278, 322, 322, 328, 328, 350, 350, 354, 354, 376, 376, 385, 385, 539, 539]}, "dispersion_cm-1": {"(ζ, 0, 0)": {"ζ = 0": [0, 0, 0, 34, 47, 59, 61, 62, 80, 82, 89, 90, 94, 105, 109, 111, 130, 135, 136, 155, 173, 174, 176, 185, 202, 233, 281, 288, 289, 326, 329, 333, 341, 342, 355, 378, 378, 380, 382, 385, 536, 542], "ζ = 1/2*": [16, 20, 36, 36, 42, 56, 63, 64, 73, 77, 88, 89, 93, 106, 111, 115, 130, 135, 138, 154, 172, 175, 178, 185, 202, 233, 282, 288, 289, 325, 329, 333, 339, 341, 356, 376, 378, 379, 382, 386, 536, 542], "ζ = 1": [18, 33, 33, 43, 48, 58, 62, 66, 74, 74, 77, 87, 93, 109, 112, 116, 131, 135, 137, 155, 172, 175, 181, 184, 202, 233, 283, 287, 290, 325, 329, 334, 336, 341, 356, 376, 378, 379, 382, 387, 536, 542]}, "(0, ζ, 0)": {"ζ = 0": [0, 0, 0, 34, 47, 59, 62, 62, 80, 82, 89, 90, 94, 105, 110, 111, 130, 132, 136, 155, 173, 174, 176, 185, 202, 233, 281, 288, 289, 306, 329, 333, 341, 342, 355, 378, 378, 378, 380, 393, 539, 542], "ζ = 1/2*": [12, 25, 35, 37, 47, 57, 63, 66, 69, 79, 82, 89, 93, 107, 107, 117, 132, 134, 137, 155, 172, 176, 179, 184, 202, 233, 282, 288, 289, 313, 329, 333, 338, 342, 356, 376, 378, 379, 379, 391, 538, 542], "ζ = 1": [18, 33, 33, 43, 48, 58, 62, 66, 74, 74, 77, 87, 93, 109, 112, 116, 131, 135, 137, 155, 172, 175, 181, 184, 202, 233, 283, 287, 290, 325, 329, 334, 336, 341, 356, 376, 378, 379, 382, 387, 536, 542]}, "(0, 0, ζ)": {"ζ = 0": [0, 0, 0, 34, 48, 59, 61, 62, 80, 82, 89, 90, 94, 106, 109, 111, 130, 136, 137, 155, 173, 176, 181, 185, 202, 233, 288, 289, 306, 319, 329, 333, 341, 342, 355, 378, 378, 380, 380, 385, 536, 542], "ζ = 1/4*": [15, 28, 46, 53, 55, 64, 69, 78, 81, 84, 88, 92, 97, 108, 113, 115, 129, 133, 146, 154, 165, 171, 172, 188, 190, 225, 283, 283, 312, 322, 325, 334, 343, 346, 355, 370, 377, 377, 382, 385, 537, 541], "ζ = 1/2": [37, 37, 53, 53, 62, 62, 73, 73, 86, 86, 98, 98, 117, 117, 133, 133, 142, 142, 148, 148, 150, 150, 158, 158, 208, 208, 278, 278, 322, 322, 328, 328, 350, 350, 354, 354, 376, 376, 385, 385, 539, 539]}}, "density_of_states": {"bin_width_cm-1": 40, "percent_of_modes": [6, 15, 15, 14, 9, 4, 1, 7, 14, 11, 0, 0, 0, 5]}, "mean_frequency_cm-1": 208, "mean_frequency_by_element_cm-1": {"As": 163, "S": 226}, "debye_temperature_of_the_mean_frequency_K": 399, "widest_gap_cm-1": 143, "branch_groups": [{"branches": 26, "range_cm-1": [0, 233], "kinetic_energy_percent": {"S": 65, "As": 35}}, {"branches": 14, "range_cm-1": [278, 393], "kinetic_energy_percent": {"S": 79, "As": 21}}, {"branches": 2, "range_cm-1": [536, 542], "kinetic_energy_percent": {"S": 100}}], "zero_point_energy_meV_per_atom": 38.7, "vibrational_free_energy_meV_per_atom": {"50 K": 38, "100 K": 33, "200 K": 13, "298 K": -16, "600 K": -148, "1000 K": -381}, "vibrational_entropy_J_per_K_mol_atoms": {"50 K": 5.3, "100 K": 12.7, "200 K": 24.6, "298 K": 33.1, "600 K": 49.5, "1000 K": 62.0}, "isochoric_heat_capacity_J_per_K_mol_atoms": {"50 K": 7.8, "100 K": 13.9, "200 K": 20.0, "298 K": 22.4, "600 K": 24.2, "1000 K": 24.7}, "isochoric_specific_heat_at_298_K_J_per_g_K": 0.505, "mean_on_site_force_constant_N_per_m": {"As": 174, "S": 135}, "rms_displacement_along_one_axis_at_298_K_Å": {"As": 0.16, "S": 0.178}, "rms_displacement_along_one_axis_at_0_K_Å": {"As": 0.05, "S": 0.065}, "rms_displacement_by_axis_at_298_K_Å": {"As": {"a": 0.146, "b": 0.186, "c": 0.146}, "S": {"a": 0.161, "b": 0.22, "c": 0.145}}}, "ground_state": {"method": "r²SCAN+rVV10", "program": "dft", "energy_above_hull_meV_per_atom": 67, "magnetic_order": "none"}, "notes_on_the_results": {"notes": ["The optical frequencies at Γ are without the shift of the longitudinal modes, which takes none above the highest.", "The zone's boundary is listed only where a wave doubles the cell. The softest mode there has 58% of its kinetic energy on As and 42% on S, and moves the atoms mostly along c.", "The displacements are rough, since they rest on long waves that slide layers, chains or molecules past one another."]}, "run_times": {"this_property": ["r²SCAN+rVV10 single point, 101 runs: from 9 s (14 atoms, 64 k-points) to 31 s (28 atoms, 32 k-points) on 16 vCPUs (AMD EPYC), summing to 33 min.", "r²SCAN DFPT permittivity and Born charges with their ground state (14 atoms, 50 k-points, further k-points of its own for the field's response): 57 s on 16 vCPUs (AMD EPYC).", "phonopy, phonon spectrum and thermal properties from given force constants (14 atoms): 7 s on 4 vCPUs (Intel Xeon).", "phonopy, phonon density of states from given force constants (14 atoms): 3 s on 4 vCPUs (Intel Xeon).", "phonopy, phonon dispersion from given force constants (14 atoms): 1 s on 4 vCPUs (Intel Xeon).", "Together these used 9.1 vCPU-hours."]}}